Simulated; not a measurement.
{"formula": "Sr3Cu8Sn4", "space_group": "P6_3mc", "property": "relaxed structure and formation energy", "method": {"name": "r²SCAN", "program": "dft", "known_error": "On alloys and other crystals with few anions or none in our tests, it missed measured formation enthalpies by 0.05 eV per atom and volumes by 1.5% on average. Its competing phases and elements may have used any of our builds. Put on one zero, their energies agreed within 0.13 meV per atom in nine of ten, but about one magnetic run in fifty ended in another state."}, "notes": ["A learned potential took the relaxation's first steps, and DFT finished it. No distortion of lower symmetry was looked for, except any that an order of spins or orbitals brings, so the crystal may be unstable against one.", "The values with spin–orbit coupling rest on a further run, with no atom moved. All the others leave it out.", "The hull is built from a list of measured and predicted phases of these elements, in the same method. Most of those were relaxed by a learned potential and then loosely by DFT, which in a few left the potential's cell as it was.", "In our tests the cohesive energies of 22 transition metals missed by 0.4 eV per atom on average, and a compound carries its elements' errors in proportion.", "The states at the Fermi level are averaged over about 0.1 eV.", "A label such as Cu1 counts that element's sites, in the structure's order.", "The formation energy is relative to fcc Sr (ferromagnetic in r²SCAN, unlike the real metal; the moments lower that metal by about 8 meV per Sr atom), fcc Cu and grey Sn.", "Our list of phases has no other structure of this formula, so none was compared.", "r²SCAN puts grey tin, the reference for Sn, about 0.1 eV per atom too far below white tin, the metal (against the real difference in Mehl et al., arXiv:2010.07168). So a metal's formation energy can be about 0.1 eV too high for each Sn atom, as our fit to measured intermetallics also finds, with a wide scatter. That changes its energy above the hull only where elemental Sn is a competing phase."], "structure": {"cell": {"a": 9.299, "c": 7.86}, "sites": [["Sr", "6c", 0.4751, 0.5249, 0], ["Cu", "2a", 0, 0, 0.2273], ["Cu", "2b", "1/3", "2/3", 0.3346], ["Cu", "6c", 0.0968, 0.9032, 0.98], ["Cu", "6c", 0.1593, 0.8407, 0.6748], ["Sn", "2b", "1/3", "2/3", 0.6802], ["Sn", "6c", 0.165, 0.835, 0.2959]], "relaxed_in": "r²SCAN", "before_relaxation": {"source": "a calculated one from the Materials Project", "space_group": "P6_3mc", "cell": {"a": 9.382, "c": 7.976}, "sites": [["Sr", "6c", 0.4744, 0.5256, 0], ["Cu", "2a", 0, 0, 0.2269], ["Cu", "2b", "1/3", "2/3", 0.3358], ["Cu", "6c", 0.098, 0.902, 0.9802], ["Cu", "6c", 0.161, 0.839, 0.6732], ["Sn", "2b", "1/3", "2/3", 0.6822], ["Sn", "6c", 0.1654, 0.8346, 0.2953]]}}, "values": {"formation_energy_eV_per_atom": -0.283, "energy_above_hull_meV_per_atom": 54, "cohesive_energy_eV_per_atom": 3.59, "band_gap_eV": 0.0, "states_at_fermi_level_per_eV_per_atom": 0.36, "unenhanced_sommerfeld_coefficient_mJ_per_K2_per_mol_of_atoms": 0.85, "density_g_per_cm3": 7.03, "volume_Å3_per_atom": 19.62, "magnetic_order": "none", "formation_energy_with_spin_orbit_eV_per_atom": -0.283, "band_gap_with_spin_orbit_eV": 0.0, "states_at_fermi_level_with_spin_orbit_per_eV_per_atom": 0.36, "dimensions_of_bonding": 3, "is_polar": true, "nearest_neighbours_Å": {"Cu–Cu": 2.49, "Cu–Sn": 2.71, "Sr–Cu": 3.26}, "neighbours": {"Sr": "8 Cu at 3.26 to 3.63 Å, 6 Sn (2 at 3.33, 2 at 3.40 and 2 at 3.43 Å) and 4 Sr (2 at 3.95 and 2 at 4.01 Å)", "Cu1": "9 Cu (3 at 2.49, 3 at 2.52 and 3 at 2.60 Å) and 3 Sn at 2.71 Å [icosahedron]", "Cu2": "4 Sn (1 at 2.72 and 3 at 2.73 Å) and 6 Sr (3 at 3.35 and 3 at 3.48 Å)", "Cu3": "7 Cu at 2.49 to 2.71 Å, 3 Sn (1 at 2.72 and 2 at 2.73 Å) and 2 Sr at 3.32 Å [icosahedron]", "Cu4": "4 Cu (2 at 2.60 and 2 at 2.71 Å), 4 Sn (2 at 2.78, 1 at 2.80 and 1 at 2.98 Å) and 4 Sr (2 at 3.26 and 2 at 3.63 Å)", "Sn1": "4 Cu (1 at 2.72 and 3 at 2.80 Å) and 6 Sr at 3.40 Å", "Sn2": "8 Cu at 2.71 to 2.98 Å and 4 Sr (2 at 3.33 and 2 at 3.43 Å) [distorted icosahedron]"}, "lowest_mixture_of_other_formulas": [{"formula": "Cu", "share_of_atoms": 0.4}, {"formula": "SrCu2Sn2", "space_group": "C2/m", "share_of_atoms": 0.333, "formation_energy_eV_per_atom": -0.374, "structure_is_from": "the Materials Project"}, {"formula": "SrSn", "space_group": "Cmcm", "share_of_atoms": 0.267, "formation_energy_eV_per_atom": -0.795, "structure_is_from": "the Materials Project"}], "energy_above_that_mixture_meV_per_atom": 54}, "notes_on_the_results": {"notes": ["The relaxed crystal is itself among the listed phases, one from the Materials Project, and the Materials Project or the COD lists a sample in its space group.", "No lower state came from starting with parallel spins."]}, "run_times": {"relaxation_and_ground_state": ["The learned potential PET-MAD, first guess at the structure, which DFT may not use (30 atoms): 11 s on 4 vCPUs (Intel Xeon).", "r²SCAN single point, 5 runs (30 atoms): from 28 s (80 k-points, light settings) to 1.8 min (80 k-points, spin-polarised, light settings) on 4 vCPUs, summing to 6.0 min.", "r²SCAN relaxation (30 atoms, 80 k-points, 5 steps): 4 s on one H100 GPU.", "r²SCAN single point with band energies (30 atoms, 5×5×5 k-mesh, bands at 64 k-points): 5 s on one H100 GPU.", "r²SCAN single point with density of states (30 atoms, 4×4×4 k-mesh, 8×8×8 k-mesh for the density of states): 2.7 min on 4 vCPUs (Intel Xeon 6975P-C).", "r²SCAN+SOC single point with density of states (30 atoms, 4×4×4 k-mesh, 8×8×8 k-mesh for the density of states): 2.8 min on 16 vCPUs (AMD EPYC).", "Together these used 80 vCPU-minutes and 9 s of an H100."]}}